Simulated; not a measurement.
{"formula": "Mg3Ag2In", "space_group": "P4/mmm", "property": "optical response and colour of a metal", "method": {"name": "r²SCAN", "program": "dft", "known_error": "In our tests on 21 metals, its reflectance near 633 nm missed the measured one by 4 percentage points in the median, but by 19 to 28 in copper, TiN and AuAl₂, and in an earlier test by 38 in VN."}, "notes": ["The spectrum is that of independent particles, without local fields or spin–orbit coupling. The free electrons' damping isn't calculated, but taken as 0.1 eV. The transitions between bands are smeared by 0.1 eV, and their lifetimes, which would smooth peaks and dips, are left out.", "A reflectance is a flat surface's at normal incidence, and the colour is that of its mirror reflection in daylight. They and ε are means over polarisations. The film is free-standing and has that mean ε, and the sunlight is AM1.5G. The sphere is far smaller than the wavelength, and a value for a range is a mean over photon energy. The dip is the lowest clear local minimum from 390 to 750 nm, and its place is only rough.", "r²SCAN puts the filled d bands of Ag too high, so any transitions from them begin too low, in a true metal by some tenths of an eV.", "The lowest plasmon is taken as the first energy at which ε₁ rises through zero with an ε₂ under 2, or under 5 if that zero is sharp. The strongest peak of energy loss can lie far higher. Over 8 eV ε₁ often grazes zero, so the plasmon can be many eV wide, and another zero could have counted. Its energy hasn't been tested against measurement."], "values": {"unscreened_plasma_energy_of_free_electrons_eV": 7.78, "least_unscreened_plasma_energy_over_polarisations_eV": 7.62, "polarisation_of_plasmon_and_onset": "none, as they are those of the mean ε", "lowest_plasmon_eV": 9.91, "interband_onset_eV": null, "reflectance_percent": {"450 nm": 79, "550 nm": 86, "633 nm": 85, "650 nm": 84}, "permittivity_at_633_nm": {"ε1": -31, "ε2": 17}, "dip_in_reflectance": {"wavelength_nm": 420, "reflectance_percent": 78}, "interband_ε2": {"0.5 eV": 44, "0.75 eV": 43, "1 eV": 63, "1.25 eV": 44, "1.5 eV": 27, "2 eV": 14, "3 eV": 6.5, "5 eV": 1.6}, "plasmonic_quality_−ε1/ε2_at_633_nm": 1.8, "colour_CIELAB": {"L*": 94, "a*": -1, "b*": 4, "C*": 4}, "sunlight_absorbed_by_an_opaque_piece_percent": 16, "daylight_through_a_10_nm_film_percent": 23, "width_of_hyperbolic_range_eV": 0.0, "absorption_of_a_small_sphere_in_water_um2_per_um3": {"400 to 700 nm": 9.3, "700 to 1350 nm": 1.7}, "mean_interband_ε2_from_800_to_2500_nm": 45}, "structure": {"cell": {"a": 3.31, "c": 10.693}, "sites": [["Mg", "1a", 0, 0, 0], ["Mg", "2g", 0, 0, 0.3073], ["Ag", "2h", 0.5, 0.5, 0.1529], ["In", "1d", 0.5, 0.5, 0.5]], "relaxed_in": "r²SCAN", "starting_structure": "a calculated one from the Alexandria database"}, "ground_state": {"method": "r²SCAN", "program": "dft", "energy_above_hull_meV_per_atom": 6, "magnetic_order": "none"}, "notes_on_the_results": {"notes": ["The free electrons' plasma energy is 7.78 eV (7.9 across c and 7.6 along c). With the transitions between bands, the lowest plasmon lies at 9.91 eV, where the mean ε₁ rises through zero and ε₂, with the free electrons' part, is 0.80.", "Up to 8 eV, the mean ε₂ of the transitions between bands has a local peak of 65 at 1.0 eV. It is already over 1 at 0.3 eV, the lowest energy that is looked at, so no onset is given. A clear window, in which it stays under 1 just above the plasmon, is looked for only where the plasmon lies under 5 eV.", "The absorption of a small sphere of it in water has no strong, clear peak between 0.5 and 5 eV, but rises to 327 μm² per μm³ by 5 eV. The sphere's plasmon needs ε₁ near −3.5 and a small ε₂."]}, "run_times": {"this_property": ["r²SCAN single point with independent-particle optics (6 atoms, 486 k-points, 77 bands, k·p interpolation between the k-points): 45 s on 4 vCPUs (AMD EPYC)."]}}